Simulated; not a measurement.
{"formula": "Eu2VMoO8", "space_group": "I-4", "property": "magnetic ground state among collinear orders", "method": {"name": "r²SCAN", "program": "dft", "known_error": "On compounds whose moments are Eu's in our tests, it told rightly whether a magnet has a net moment or is an antiferromagnet in 40 of 65, gave a net moment to 25 of the 51 antiferromagnets, and gave moments to all 6 that have no magnetic order. Its competing phases and elements may have used any of our builds. Put on one zero, their energies agreed within 0.13 meV per atom in nine of ten, but about one magnetic run in fifty ended in another state."}, "notes": ["The moments are spins alone, and a site's is that within a sphere whose radius is about 0.4 of its atom's shortest bond.", "A label such as Eu1 counts that element's sites, in the structure's order.", "The polarisation is averaged over about 0.1 eV.", "r²SCAN can make the volume of a compound of divalent Eu 5% too small. It also binds trivalent Eu too weakly, by about 0.6 eV for each Eu atom beyond its usual error, in our test against measurement.", "r²SCAN can choose the wrong magnetic order in a metal."], "caution": "Some of these results are doubtful; see the notes after them.", "structure": {"cell": {"a": 5.228, "c": 11.598}, "sites": [["Eu", "2a", 0, 0, 0], ["Eu", "2c", 0, 0.5, 0.25], ["V", "2b", 0, 0, 0.5], ["Mo", "2d", 0, 0.5, 0.75], ["O", "8g", 0.1393, 0.2476, 0.8308], ["O", "8g", 0.1443, 0.7653, 0.4179]], "relaxed_in": "r²SCAN", "starting_structure": "a guess, made by putting other elements into another crystal's structure, and relaxing or resizing it with learned potentials"}, "values": {"magnetic_order": "ferromagnetic", "kind_of_order_is_decided_in_this_method": false, "net_moment_μB_per_formula_unit": 13.0, "magnetisation_T": 0.96, "site_moments_μB": {"Eu1": 6.34, "Eu2": 6.35}, "spin_polarisation_at_fermi_level_percent": 100, "whole_band_gap_of_the_insulating_spin_eV": 3.54, "list_of_orders": [{"order": "parallel spins", "energy_meV_per_magnetic_atom": 0}, {"order": "spins opposed in 1/4 of the Eu1–Eu2 pairs at 3.90 Å, half of the Eu1–Eu1 pairs at 5.23 Å and half of the Eu2–Eu2 pairs at 5.23 Å", "energy_meV_per_magnetic_atom": 2.7}, {"order": "spins opposed in half of the Eu1–Eu2 pairs at 3.90 Å, none of the Eu1–Eu1 pairs at 5.23 Å and none of the Eu2–Eu2 pairs at 5.23 Å", "energy_meV_per_magnetic_atom": 2.8}, {"order": "spins opposed in all of the Eu1–Eu2 pairs at 3.90 Å, none of the Eu1–Eu1 pairs at 5.23 Å and none of the Eu2–Eu2 pairs at 5.23 Å", "energy_meV_per_magnetic_atom": 6.3}]}, "ground_state": {"method": "r²SCAN", "program": "dft", "energy_above_hull_meV_per_atom": 0}, "notes_on_the_results": {"notes": ["By their coarse meshes of k-points, the list's energies can be several meV off.", "Its Eu has a moment of about 6 μB, which marks it as trivalent, or nearly so. The real trivalent ion has no moment in its ground state, since its orbital moment, which is left out here, cancels its spin. r²SCAN also puts its one empty majority-spin 4f level at or just above the Fermi level, which closes any real gap or makes it far too narrow.", "The magnetic order is undecided, since the lowest states are too close to rank with confidence. One of them has opposed spins and no net moment, and the values are for another.", "This is the lowest state found from 17 collinear starts. The list's distances and energies, per Eu, are from rougher runs with fewer k-points, on the structure relaxed from parallel spins. With the full k-points, and relaxed only where that promised a gain, the best other state lies 2.7 meV per Eu higher. The list leaves out further states, from +3.2 up.", "The ground state's Fermi level lies about 0.1 eV above a gap of about 0.4 eV, with 1 electron between them for every 12 atoms, and less than 0.1 eV below a gap of about 1.0 eV, with 1 hole between them for every 12 atoms. It is a half-metal, with its gap in the minority spin. r²SCAN puts europium's filled 4f states too high, which often closes a gap, and then makes its magnetic order and spin polarisation unreliable. In that functional the crystal's electrons nearly fill whole bands, so the real one may well be a semiconductor."]}}